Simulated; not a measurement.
{"formula": "Li4InAsO6", "space_group": "C2", "property": "point defect", "of": {"defect": "O vacancy", "site": ["O", "4c", 0.2222, 0.1524, 0.2791]}, "method": {"name": "DD-RSH-CAM supercell at one k-point, with the atoms held where r²SCAN left them after a search in PBEsol, and corrected for its size", "program": "VASP 6.6.1, with our DFT code for the band gap and the permittivities, and pydefect 0.10.1 for the correction", "known_error": "Seven anion vacancies' levels were 0.2 eV from measured ones on average."}, "notes": ["The remaining notes are on the crystal's structure and ground state.", "The gap in r²SCAN is typically 20 to 30% too narrow, by our tests."], "caution": "Some of these results are doubtful; see the notes after them.", "values": {"host_band_gap_eV": 6.73, "stable_charges": [2, 0, -2], "further_charges_may_be_stable": true, "transition_levels": [{"charges": "+2/0", "above_valence_band_eV": 4.18, "below_conduction_band_eV": 2.55}, {"charges": "0/-2", "above_valence_band_eV": 5.69, "below_conduction_band_eV": 1.04}]}, "structure": {"cell": {"a": 5.172, "b": 9.079, "c": 5.083, "beta": 109.05}, "sites": [["Li", "2a", 0, 0, 0], ["Li", "2a", 0, 0.2927, 0], ["Li", "2a", 0, 0.6666, 0], ["Li", "2b", 0, 0.819, 0.5], ["In", "2b", 0, 0.4836, 0.5], ["As", "2b", 0, 0.152, 0.5], ["O", "4c", 0.218, 0.0094, 0.729], ["O", "4c", 0.2222, 0.1524, 0.2791], ["O", "4c", 0.2166, 0.2977, 0.7289]], "relaxed_in": "r²SCAN", "starting_structure": "a calculated one from the Open Quantum Materials Database"}, "ground_state": {"method": "r²SCAN", "program": "our DFT code", "energy_above_hull_meV_per_atom": 89, "magnetic_order": "none"}, "notes_on_the_results": {"notes": ["Charges from +2 to −2 were calculated, in a supercell of 96 atoms whose images lie 10.2 Å apart. There, at one mean-value k-point, away from Γ, VASP relaxed 13 defect structures with PBEsol, and then, with r²SCAN, the best at each charge that the defect held. A relaxation stops, often at its first step in the second functional, once it is predicted to gain under 4 meV more in the first or 8 meV in the second, and that gain is counted. One that runs out of steps may have up to 50 meV left. The size correction (after Kumagai and Oba) uses a static permittivity of 12.1 to 18.3 by axis. Of three sites it is on the one that is lowest at a charge of +2, by 0.15 and 0.25 eV in PBEsol. Its other charges were started only there, and on another site its levels may differ.", "VASP then ran DD-RSH-CAM on five of the defect's structures and on the perfect cell, with the atoms held. Those are the states that were stable in r²SCAN or might become so, and the hybrid hasn't tested any other charge. The valence-band top is the perfect cell's highest level, moved by r²SCAN's step from its k-point to the true top, and the gap of 6.7 eV is DD-RSH-CAM's by our DFT code. DD-RSH-CAM's share of exact exchange falls from 100% at short range to 30% at long range, which is the inverse of the crystal's electronic permittivity, and is half way between at 0.3 Å.", "As the Fermi level rises through the gap, the defect's charge goes from +2 to 0, then −2. (+2/0) lies 4.18 eV above the valence-band top and 2.55 eV below the conduction-band bottom. It takes more than one electron at once (negative U), and there the charge +1 lies 0.13 eV higher. (0/−2) lies 5.69 eV above the valence-band top and 1.04 eV below the conduction-band bottom. It takes more than one electron at once, but there the charge −1 lies 0.01 eV higher, so near that a negative U isn't shown.", "Counting from the valence-band top, the study from r²SCAN's energies, in HSE06's gap of 4.9 eV, has (+2/0) at 2.61 eV; (0/−1) at 4.35 eV; (−1/−2) at 4.37 eV. That puts (+2/0) 2.28 eV, (0/−1) 0.54 eV and (−1/−2) 0.52 eV below HSE06's conduction-band bottom.", "At a charge of +2, its nearest As (at first 1.85 Å away) moves about 0.25 Å outwards, its 3 nearest Li (at first 1.97 to 2.14 Å away) move about 0.35 Å outwards, and its nearest In (at first 2.15 Å away) moves about 0.1 Å outwards. At a charge of 0, its nearest As (at first 1.85 Å away) moves about 0.15 Å inwards, its 3 nearest Li (at first 1.97 to 2.14 Å away) move about 0.3 Å outwards, and its nearest In (at first 2.15 Å away) moves about 0.05 Å inwards. At a charge of −2, its nearest As (at first 1.85 Å away) moves about 0.05 Å outwards, its 3 nearest Li (at first 1.97 to 2.14 Å away) move about 0.2 Å outwards, and its nearest In (at first 2.15 Å away) moves about 0.45 Å inwards.", "At a charge of −2, DD-RSH-CAM leaves a force of 1.4 eV/Å, net of any in the perfect cell, on an atom, so that state might gain up to some tenths of an eV by relaxing.", "In the study in r²SCAN, the last electron at a charge of −2 is bound hardly more deeply, if at all, than one that traps itself in the perfect crystal, which gains 0.70 eV with its self-interaction avoided. So it may belong or pass to the host, and that charge may not be stable. In our tests on nine oxides of Zn, Cd or main-group metals, DD-RSH-CAM's gap was always wider than the measured one, by 0.7 eV on average. So this gap may be too wide, and levels may lie nearer one edge or both than is given."]}, "run_times": {"this_property": ["Our DFT code, r²SCAN DFPT permittivity and Born charges with their ground state (12 atoms, 100 k-points, further k-points of its own for the field's response): 10 s on 16 vCPUs (Intel Xeon).", "Our DFT code, RPA@r²SCAN dielectric matrix at one q-point with its ground state (12 atoms, 5 k-points, 1,012 empty bands, 150 eV screening cutoff): 14 s on 16 vCPUs (AMD EPYC).", "Our DFT code, DD-RSH-CAM single point (12 atoms, 48 k-points): 3.0 min on 16 vCPUs (Intel Xeon).", "Our DFT code, DD-RSH-CAM's screened stand-in single point with band energies (12 atoms, 48 k-points, bands at 1 k-point): 2.5 min on 16 vCPUs (AMD EPYC).", "Our DFT code, r²SCAN single point (12 atoms, 100 k-points): 17 s on 4 vCPUs (Intel Xeon).", "Our DFT code, HSE06 single point with band energies (12 atoms, 48 k-points, bands at 1 k-point): 2.2 min on 16 vCPUs (Intel Xeon).", "Our DFT code, r²SCAN single point with band energies (12 atoms, 192 k-points, bands at 4 k-points): 28 s on 4 vCPUs (Intel Xeon).", "Our DFT code, r²SCAN DFPT Γ-point phonons, permittivity and Born charges with their ground state (12 atoms, 100 k-points, further k-points of its own for the field's response): 37 s on 16 vCPUs (Intel Xeon).", "pydefect, finite-size charge corrections, 19 runs: 2 to 3 s each on 4 vCPUs, summing to 41 s.", "Its runs, timed or not, include those on the perfect crystal, and the semilocal search for the defect's structures."]}}